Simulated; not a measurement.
{"formula": "CuInS2", "space_group": "P-4m2", "property": "Seebeck coefficient against doping and temperature", "of": {"carriers": "electrons"}, "method": {"name": "Boltzmann equation at a constant relaxation time, on r²SCAN's bands with spin–orbit coupling", "program": "The DFT code and BoltzTraP2 26.3.1", "known_error": "In our tests on 18 doped crystals with gaps under 1 eV in r²SCAN, it missed 76 measured coefficients by 24 μV/K in the median, and nine in ten by under 100."}, "notes": ["BoltzTraP2 interpolated the bands from 212 k-points that symmetry leaves distinct, and misses further points near the edges by about 1 meV.", "The undoped values hang on the gap, and the coefficient above all on the assumption that electrons and holes have the same relaxation time. At 300 K they hold only for a perfect crystal, since a real one's defects can outnumber so few carriers.", "Each mass is that of one parabolic band with as many electrons and the same conductivity or Seebeck coefficient. Those are of the electrons alone, and count the undoped crystal's own among them.", "The values without an axis are for grains of all orientations side by side.", "While one sign of carrier conducts, the coefficient depends on how the relaxation time changes with energy, and not on its length. The second set of values has scattering in proportion to the density of states, which in doped crystals missed measurements by more, nearly always falling short, and sometimes had the wrong sign.", "Doping only moves the Fermi level in the static crystal's bands, which is crude at 10²¹ per cm³. Phonon drag and polarons are left out, and whether the crystal can be so doped or so heated isn't calculated.", "The remaining notes are on the crystal's structure and ground state.", "r²SCAN puts Cu's and Ag's filled d levels too high, so such a compound's gap is typically 0.6 to 1.1 eV too narrow, and can close."], "caution": "Some of these results are doubtful; see the notes after them.", "values": {"net_doping_per_cm3": [1e+18, 1e+19, 1e+20, 1e+21], "seebeck_coefficient_microvolt_per_K": {"300 K": [-195, -70, -26, null], "600 K": [-207, -133, -52, null], "900 K": [-127, -150, -79, null]}, "seebeck_coefficient_with_scattering_by_density_of_states_microvolt_per_K": {"300 K": [-133, -24, -2, null], "600 K": [-178, -63, -5, null], "900 K": [-131, -91, -11, null]}, "seebeck_coefficient_by_axis_microvolt_per_K": {"a": {"300 K": [-196, -71, -26, null], "600 K": [-202, -134, -53, null], "900 K": [-117, -147, -80, null]}, "c": {"300 K": [-195, -70, -25, null], "600 K": [-216, -132, -50, null], "900 K": [-146, -153, -76, null]}}, "conductivity_over_relaxation_time_1e18_per_ohm_m_s": {"300 K": [0.26, 1.9, 11, null], "600 K": [0.37, 1.8, 10, null], "900 K": [1.2, 1.9, 10, null]}, "conductivity_over_relaxation_time_by_axis_1e18_per_ohm_m_s": {"a": {"300 K": [0.24, 1.8, 10, null], "600 K": [0.35, 1.7, 10, null], "900 K": [1.2, 1.9, 9.7, null]}, "c": {"300 K": [0.29, 2.1, 11, null], "600 K": [0.4, 1.9, 11, null], "900 K": [1.3, 2.1, 11, null]}}, "undoped_seebeck_coefficient_microvolt_per_K": {"300 K": -396, "600 K": -182, "900 K": -119}, "undoped_seebeck_coefficient_with_scattering_by_density_of_states_microvolt_per_K": {"300 K": -461, "600 K": -210, "900 K": -136}, "undoped_seebeck_coefficient_by_axis_microvolt_per_K": {"a": {"300 K": -381, "600 K": -171, "900 K": -107}, "c": {"300 K": -423, "600 K": -202, "900 K": -140}}, "undoped_conductivity_over_relaxation_time_1e18_per_ohm_m_s": {"300 K": 0.0051, "600 K": 0.26, "900 K": 1.1}, "undoped_conductivity_over_relaxation_time_by_axis_1e18_per_ohm_m_s": {"a": {"300 K": 0.0049, "600 K": 0.25, "900 K": 1.1}, "c": {"300 K": 0.0056, "600 K": 0.28, "900 K": 1.2}}, "undoped_carriers_of_each_sign_per_cm3": {"300 K": 1.7e+16, "600 K": 1.1e+18, "900 K": 6.1e+18}, "fermi_level_above_the_conduction_band_bottom_eV": {"300 K": [0.02, 0.15, 0.45, null], "600 K": [-0.01, 0.12, 0.44, null], "900 K": [0.04, 0.11, 0.42, null]}, "conductivity_mass_in_electron_masses": {"300 K": [0.11, 0.15, 0.27, null], "600 K": [0.14, 0.16, 0.27, null], "900 K": [0.17, 0.18, 0.28, null]}, "seebeck_mass_in_electron_masses": {"300 K": [0.092, 0.11, 0.19, null], "600 K": [0.11, 0.12, 0.19, null], "900 K": [0.13, 0.14, 0.2, null]}, "highest_power_factor_over_relaxation_time_1e10_W_per_m_K2_s": {"300 K": 1.1, "600 K": 3.1, "900 K": 6.4}, "doping_at_that_power_factor_per_cm3": {"300 K": 3e+18, "600 K": 2e+19, "900 K": 1e+20}, "seebeck_coefficient_at_that_power_factor_microvolt_per_K": {"300 K": -130, "600 K": -112, "900 K": -70}, "with_a_coefficient_of_at_least_100_microvolt_per_K": {"highest_power_factor_over_relaxation_time_1e10_W_per_m_K2_s": {"900 K": 6.2}, "doping_at_that_power_factor_per_cm3": {"900 K": 5e+19}, "seebeck_coefficient_at_that_power_factor_microvolt_per_K": {"900 K": -101}}, "gap_of_these_bands_eV": 0.29}, "structure": {"cell": {"a": 3.932, "c": 5.489}, "sites": [["Cu", "1a", 0, 0, 0], ["In", "1c", 0.5, 0.5, 0.5], ["S", "2g", 0, 0.5, 0.222]], "relaxed_in": "r²SCAN", "starting_structure": "a calculated one from the Open Quantum Materials Database"}, "ground_state": {"method": "r²SCAN", "program": "dft", "energy_above_hull_meV_per_atom": 0, "magnetic_order": "none"}, "notes_on_the_results": {"notes": ["The undoped crystal's own electrons and holes change the coefficient by 10 μV/K or more up to 10¹⁸ per cm³ at 600 K and up to 10¹⁹ at 900 K, and the second set's often at heavier doping and lower temperature too. Those values hang on the gap, and on giving electrons and holes the same relaxation time. r²SCAN usually makes a gap too narrow. HSE06 gives these bands a gap of 1.12 eV.", "The bands have a gap of 0.29 eV, against a gap of 0.32 eV without spin–orbit coupling.", "Within 0.3 eV of their bottom, the conduction bands have minima at Γ (one valley).", "A null Seebeck coefficient at one doping is where the Fermi level would lie over 0.5 eV beyond the gap, which wasn't calculated.", "The highest power factor is sought among the dopings of 10¹⁷ to 10²¹ per cm³ that give the coefficient the carriers' own sign, and leave the Fermi level within 0.5 eV of the gap. At 900 K it is still rising at one of those limits. At 900 K its coefficient is under 100 μV/K in size, so the carriers' own conduction of heat would leave a poor thermoelectric."]}, "run_times": {"this_property": ["r²SCAN+SOC single point with band energies, 4 runs (4 atoms, 216 k-points): from 19 s (bands at 16 k-points) to 32 s (bands at 75 k-points) on 4 vCPUs, summing to 96 s.", "BoltzTraP2, band interpolation and Boltzmann transport (4 atoms, 8 bands, 212 irreducible k-points): 19 s on 4 vCPUs (AMD EPYC).", "BoltzTraP2, band interpolation and search for valleys (4 atoms, 8 bands, 212 irreducible k-points): 23 s on 4 vCPUs (AMD EPYC).", "Together these used 9.2 vCPU-minutes."]}}